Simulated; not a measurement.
{"title": "HF turning OH into H₂O, with H₂O as the proton's relay, on GaN(0001), with OH on three in four of the top Ga atoms and H₂O on the rest", "sort": "an anion's removal by an acid", "process": "chemical etching, by neutral molecules or atoms in a vacuum, with no ions, light or solvent", "equation": "*Ga + *OH + HF(g) + H₂O(g) → *Ga–F + H₂O(g) + H₂O(g)", "notation": "A star marks an atom that is bound to the rest of the solid, a dot a dangling bond, and (g) one molecule or atom in the gas.", "surface": "GaN(0001), with OH on three in four of the top Ga atoms and H₂O on the rest.", "molecules": ["HF, hydrogen fluoride", "H₂O, water"], "series": [{"series": "A molecule parts over two of the surface's atoms (the proton's relay: H₂O; the surface: GaN(0001), with OH on three in four of the top Ga atoms and H₂O on the rest; the atoms to which its halves are drawn: Ga and OH)", "what_changes": "the etchant", "here": "HF"}, {"series": "A molecule parts over two of the surface's atoms (the etchant: HF; the surface: GaN(0001), with OH on three in four of the top Ga atoms and H₂O on the rest; the atoms to which its halves are drawn: Ga and OH)", "what_changes": "the proton's relay", "here": "H₂O"}, {"series": "A molecule parts over two of the surface's atoms (the etchant: HF; the proton's relay: H₂O; the atoms to which its halves are drawn: a cation and OH)", "what_changes": "the surface and its site", "here": "GaN(0001), with OH on three in four of the top Ga atoms and H₂O on the rest; Ga and OH"}], "method": {"slab": "The slab was cut from the bulk crystal, with 4 bilayers, and H on three in four of the back's N atoms, which fills its bands. The lowest 2 bilayers and those H are held. The top's arrangement is the lowest in DFT of several that annealing with the learned potential PET-MAD-S proposed. For this record DFT relaxed all but the 57 held atoms of the slab's 132 (Ga₄₈N₄₈H₂₄O₁₂), in a periodic cell of 11.01 by 11.01 Å at 120° (1.05 nm²) that is 27.5 Å high.", "dft": "Plane-wave PAW DFT, with a cutoff of 570 eV (around which the plane waves fade out), a 2×2 mesh of k-points shifted from Γ by 0.5 and 0.5 of a step, Gaussian smearing of 0.01 eV and a dipole correction. Each gas is one molecule in a box, at the same cutoff. Structures were converged on r²SCAN+rVV10's own forces, to 0.03 eV/Å unless a doubt says otherwise, by our optimiser, in which a learned potential only chooses the next point. Each energy is then a single point with a search for lower electronic states, magnetic ones included. The values in HSE06-D3(BJ), rev-vdW-DF2, RPBE and ωB97M-V are such single points on r²SCAN+rVV10's structures, and not those methods' own minima or saddles. RPBE has no dispersion term, so can put a state that dispersion binds, as it does a large adsorbed molecule, far too high.", "search": "Paths were searched with the potential PET-MAD (PET-MAD-S 1.6, learned from r²SCAN without spin), with D3(BJ) added. From 6 choices of reacting atoms it relaxed 179 poses with the bonds half made, tried to climb from 34 of them to saddles, and drove the bonds from 16 other starts, and found 10 paths, repeats included. The choices were of these sorts: over two bonded atoms; over two atoms that aren't bonded. 6 of the lowest paths were then tried in DFT. The record gives one that runs downhill from the gas if there is one, and otherwise the lowest, preferring those without side reactions. Each saddle has a negative curvature in DFT, and was followed down on both sides. A lower path, or another reaction altogether, may exist. Any barrier between the gas and the path's start wasn't searched for in DFT. Beside those counts, a second search from 40 new starts, with another learned potential, offered DFT two further paths. The lowest product was also sought by a second search, from new starts.", "zero_point_terms": "They are harmonic, from the vibrations of 22 atoms at and around the reacting bonds, with all the others held.", "warnings": "The optimiser's points go through the program's interface for dynamics, which can warn of a trajectory's energy whenever the search jumps to an unrelated structure. A real change of electronic state at a given structure shows against its single point, and is then listed as a doubt."}, "known_errors": ["This sort of step hasn't been checked against measurements. Where 17 saddles from the same search were set against experiments, mostly for small molecules on silicon and metals, r²SCAN+rVV10's energy from the gas was off by 0.38 eV on average (70% of their mean size), and too low in 16.", "In a random 44 steps with a whole barrier, a harder search from another seed moved that by a mean 0.04 eV (3%), and lowered no highest saddle by over 0.05 eV, but in two it found only a barrier 0.3 or 0.5 eV (5 or 48%) higher. Of eight with a partial or stray path, it lowered one by 1.05 eV (75% of those barriers' mean). Of 11 with no barrier, it gave a saddle in one. ", "Energies are electronic ones, extrapolated to no smearing, with no zero-point, thermal or entropy terms and no spin–orbit coupling. They hold for this slab and coverage, and the slab's size wasn't varied for this case."], "doubts": ["The slab is undoped, so the field of the crystal's spontaneous polarisation isn't screened by carriers.", "Some of these results are doubtful; see the notes after them."], "reacting_bonds": {"mechanism_searched": "The molecule's F goes to Ga. Its H goes to OH, which leaves as H₂O. The proton goes by way of H₂O, which takes it and gives up one of its own.", "site_and_mechanism": "over two atoms that aren't bonded", "bonds_to_form": ["Ga85–F133", "O135–H134", "O127–H136"], "bonds_to_break": ["F133–H134", "O135–H136"], "bonds_free_to_break_or_stay": ["O127–Ga94"]}, "outcome": "Two saddles were found on the path. The step's largest rise is from the adsorbed complex to the products apart. Once what leaves is taken away, F133 moves by 2.1 Å and bonds to Ga94. No path with both motions was calculated, and one may rise higher.", "values": [{"quantity": "barrier"}, {"quantity": "saddle's energy from the gas"}, {"quantity": "reverse barrier"}, {"quantity": "largest rise", "definition": "Each method's own largest rise from one state to a later one, between the reactants and the products, among the states that it calculated. In r²SCAN+rVV10 it's from the adsorbed complex to the products apart.", "eV": {"r²SCAN+rVV10": 1.18, "HSE06-D3(BJ)": 1.13, "rev-vdW-DF2": 1.1, "RPBE": 0.84, "ωB97M-V": 1.0}, "agreement": "The slab's 4 methods with dispersion span 0.18 eV, or 15% of r²SCAN+rVV10's value.", "zero_point_term_to_add_eV": {"r²SCAN+rVV10": -0.23}}, {"quantity": "adsorption energy", "definition": "The energy of the adsorbed complex less that of the reactants apart. It's negative where the gas binds, before it reacts. Only places near the reacting sites were searched.", "eV": {"HSE06-D3(BJ)": -1.35, "rev-vdW-DF2": -1.31, "RPBE": -0.61, "ωB97M-V": -1.22}, "zero_point_term_to_add_eV": {"r²SCAN+rVV10": 0.25}}, {"quantity": "reaction energy", "definition": "The energy of the products apart less that of the reactants apart. It's negative where the step releases energy. The surface after was relaxed from this path's end, and may not be in its lowest form.", "eV": {"r²SCAN+rVV10": -0.26, "HSE06-D3(BJ)": -0.22, "rev-vdW-DF2": -0.22, "RPBE": -0.34, "ωB97M-V": -0.22}, "agreement": "The slab's 4 methods with dispersion agree on the sign, and span 0.04 eV, or 15% of r²SCAN+rVV10's value. RPBE, without dispersion, has the same sign as r²SCAN+rVV10.", "zero_point_term_to_add_eV": {"r²SCAN+rVV10": 0.02}}, {"quantity": "reaction energy to the lowest product found", "definition": "The same equation's energy, to the lowest product of a separate search over sites and conformers, which a learned potential proposed and DFT relaxed. No path to that product was calculated. This case's series take this value. Its route or site: over two bonded atoms. In it Ga85 is bonded to F133, N84, N73 and N76; F133 is bonded to Ga85.", "eV": {"r²SCAN+rVV10": -0.35, "HSE06-D3(BJ)": -0.32, "rev-vdW-DF2": -0.33, "RPBE": -0.47, "ωB97M-V": -0.31}, "agreement": "The slab's 4 methods with dispersion agree on the sign, and span 0.04 eV, or 11% of r²SCAN+rVV10's value. RPBE, without dispersion, has the same sign as r²SCAN+rVV10."}, {"quantity": "reaction energy before anything leaves", "definition": "The energy of the path's end less that of the reactants apart.", "eV": {"r²SCAN+rVV10": -1.1, "HSE06-D3(BJ)": -0.81, "rev-vdW-DF2": -0.78, "RPBE": 0.24, "ωB97M-V": -0.83}, "agreement": "The slab's 4 methods with dispersion agree on the sign, and span 0.32 eV, or 29% of r²SCAN+rVV10's value. RPBE, without dispersion, has the opposite sign to r²SCAN+rVV10.", "zero_point_term_to_add_eV": {"r²SCAN+rVV10": 0.24}}, {"quantity": "desorption energy of what leaves", "definition": "The energy of the products apart less that of the path's end. It includes the surface's relaxation afterwards, and no barrier to it was searched for.", "eV": {"r²SCAN+rVV10": 0.84, "HSE06-D3(BJ)": 0.59, "rev-vdW-DF2": 0.56, "RPBE": -0.58, "ωB97M-V": 0.61}, "agreement": "The slab's 4 methods with dispersion agree on the sign, and span 0.28 eV, or 33% of r²SCAN+rVV10's value. RPBE, without dispersion, has the opposite sign to r²SCAN+rVV10.", "zero_point_term_to_add_eV": {"r²SCAN+rVV10": -0.22}}], "states": {"about": "All of these are r²SCAN+rVV10's, unless a key names another method. An atom's number is its place in the cell, and a bonded neighbour is any atom within about 1.3 times the sum of the covalent radii, which at a saddle can be a mere contact. Energies count from the surface before the step, with any arriving gas far away. An imaginary wavenumber is from DFT's curvature along a direction that the optimiser's model gave, so its size is a lower limit. Stiff vibrations are the harmonic ones above 1300 cm⁻¹, of the atoms around the reacting bonds alone. A slab's gap and edges are those of the whole thin slab at its k-points, surface states and underside included, so they aren't the material's own. Those points omit Γ, so they can overstate even the slab's gap, and serve only to compare states. Where a molecule has no bound empty level, its LUMO is a state of its box. The dipole is the whole cell's, and is positive where its positive end is on top.", "in_order": [{"state": "the surface before the step", "is": "a minimum", "lengths_Å": {"O127–Ga94": 1.84}, "stiff_vibrations_per_cm": [2805, 2866, 3795, 3812], "bonded_neighbours_Å": {"Ga85": "O106 1.84, N84 1.94, N73 1.95, N76 1.96", "Ga94": "O127 1.84, N84 1.94, N81 1.95, N82 1.95", "O127": "H128 0.96, Ga94 1.84"}, "bader_charges_e": {"Ga85": 1.74, "Ga94": 1.74, "O127": -1.26}, "gap_eV": {"r²SCAN+rVV10": 3.03, "HSE06-D3(BJ)": 3.76}, "band_edges_from_the_vacuum_eV": {"r²SCAN+rVV10": {"highest_filled": -6.6, "lowest_empty": -3.56}, "HSE06-D3(BJ)": {"highest_filled": -7.2, "lowest_empty": -3.44}}, "dipole_e_Å": -1.27}, {"state": "the first arriving gas", "is": "a molecule of HF", "lengths_Å": {"F133–H134": 0.92}, "stiff_vibrations_per_cm": [4095], "bonded_neighbours_Å": {"F133": "H134 0.92", "H134": "F133 0.92"}, "bader_charges_e": {"F133": -0.72, "H134": 0.72}, "homo_lumo_gap_eV": {"r²SCAN+rVV10": 9.73, "HSE06-D3(BJ)": 10.74}}, {"state": "the second arriving gas", "is": "a molecule of H₂O", "lengths_Å": {"O135–H136": 0.96}, "stiff_vibrations_per_cm": [1643, 3811, 3912], "bonded_neighbours_Å": {"O135": "H136 0.96, H137 0.96", "H136": "O135 0.96"}, "bader_charges_e": {"O135": -1.14, "H136": 0.57}, "homo_lumo_gap_eV": {"r²SCAN+rVV10": 7.22, "HSE06-D3(BJ)": 7.97}}, {"state": "the adsorbed complex", "is": "a minimum off the path, the lowest that was found with the gas whole, which may lie at another site", "lengths_Å": {"O135–H134": 1.5, "F133–H134": 0.99, "O135–H136": 0.99, "H137–O125": 1.6, "H136–O115": 1.66}, "bonded_neighbours_Å": {"O115": "H116 0.97, Ga89 1.84", "O125": "H126 0.98, Ga93 1.83", "F133": "H134 0.99", "H134": "F133 0.99", "O135": "H136 0.99, H137 1.00", "H136": "O135 0.99", "H137": "O135 1.00"}, "bader_charges_e": {"O115": -1.26, "O125": -1.3, "F133": -0.78, "H134": 0.72, "O135": -1.26, "H136": 0.62, "H137": 0.64, "sum over the atoms from the gas": -0.07}, "gap_eV": {"r²SCAN+rVV10": 3.03, "HSE06-D3(BJ)": 3.76}, "dipole_e_Å": -1.63, "other_bonds_since_the_reactants": "O111–H123 and O129–H130 formed, and O120–H130 and O122–H123 parted"}, {"state": "the path's start", "is": "a minimum", "energy_eV": -1.29, "lengths_Å": {"Ga85–F133": 4.16, "O135–H134": 1.45, "O127–H136": 1.51, "F133–H134": 0.99, "O135–H136": 1.02, "O127–Ga94": 1.84}}, {"state": "saddle 1", "is": "a saddle", "energy_eV": -0.95, "lengths_Å": {"Ga85–F133": 3.7, "O135–H134": 1.0, "O127–H136": 0.98, "F133–H134": 1.48, "O135–H136": 1.97, "O127–Ga94": 1.93}, "angles_deg": {"H134–F133–Ga85": 99, "F133–H134–O135": 155, "H136–O135–H134": 70, "O135–H136–O127": 156, "Ga94–O127–H136": 126}, "imaginary_wavenumber_per_cm": 288, "bonded_neighbours_Å": {"Ga85": "O106 1.81, N73 1.95, N76 1.96, N84 1.96", "Ga94": "N82 1.92, N84 1.92, N81 1.92, O127 1.93", "O127": "H136 0.98, H128 1.02, Ga94 1.93", "F133": "none", "H134": "O135 1.00", "O135": "H137 0.96, H134 1.00", "H136": "O127 0.98"}, "bader_charges_e": {"Ga85": 1.74, "Ga94": 1.74, "O127": -1.28, "F133": -0.81, "H134": 0.67, "O135": -1.25, "H136": 0.67}, "gap_eV": {"r²SCAN+rVV10": 3.03, "HSE06-D3(BJ)": 3.76}, "dipole_e_Å": -1.41}, {"state": "intermediate 1", "is": "a minimum", "energy_eV": -1.43, "lengths_Å": {"Ga85–F133": 3.66, "O135–H134": 0.98, "O127–H136": 1.1, "F133–H134": 1.71, "O135–H136": 3.3, "O127–Ga94": 1.89}, "bonded_neighbours_Å": {"Ga85": "O106 1.82, N73 1.95, N76 1.96, N84 1.96", "Ga94": "O127 1.89, N82 1.93, N81 1.93, N84 1.94", "O127": "H128 0.99, H136 1.10, Ga94 1.89", "F133": "H136 1.25", "H134": "O135 0.98", "O135": "H137 0.96, H134 0.98", "H136": "O127 1.10, F133 1.25"}, "bader_charges_e": {"Ga85": 1.74, "Ga94": 1.75, "O127": -1.28, "F133": -0.8, "H134": 0.64, "O135": -1.21, "H136": 0.69}, "gap_eV": {"r²SCAN+rVV10": 3.04, "HSE06-D3(BJ)": 3.76}, "dipole_e_Å": -1.29, "other_bonds_since_the_reactants": "F133–H136 formed"}, {"state": "saddle 2", "is": "a saddle", "energy_eV": -0.97, "lengths_Å": {"Ga85–F133": 2.5, "O135–H134": 0.99, "O127–H136": 1.02, "F133–H134": 1.6, "O135–H136": 3.4, "O127–Ga94": 1.92}, "angles_deg": {"H134–F133–Ga85": 112, "F133–H134–O135": 159, "H136–O135–H134": 17, "O135–H136–O127": 146, "Ga94–O127–H136": 104}, "imaginary_wavenumber_per_cm": 94, "bonded_neighbours_Å": {"Ga85": "O106 1.88, N73 1.96, N84 1.98, N76 1.98", "Ga94": "N82 1.92, N81 1.92, N84 1.94, O127 1.92", "O127": "H128 1.01, H136 1.02, Ga94 1.92", "F133": "none", "H134": "O135 0.99", "O135": "H137 0.96, H134 0.99", "H136": "O127 1.02"}, "bader_charges_e": {"Ga85": 1.78, "Ga94": 1.74, "O127": -1.28, "F133": -0.81, "H134": 0.65, "O135": -1.23, "H136": 0.68}, "gap_eV": {"r²SCAN+rVV10": 3.03, "HSE06-D3(BJ)": 3.76}, "dipole_e_Å": -0.91, "other_bonds_since_the_reactants": "Ga89–O106 formed"}, {"state": "the path's end", "is": "a minimum", "energy_eV": -1.1, "lengths_Å": {"Ga85–F133": 1.98, "O135–H134": 0.98, "O127–H136": 0.98, "F133–H134": 1.78, "O135–H136": 3.6, "O127–Ga94": 1.95}, "bonded_neighbours_Å": {"Ga85": "N73 1.96, N76 1.99, N84 2.02, F133 1.98, O106 2.01", "Ga94": "N82 1.91, N81 1.92, N84 1.92, O127 1.95", "O127": "H136 0.98, H128 1.03, Ga94 1.95", "F133": "Ga85 1.98", "H134": "O135 0.98", "O135": "H137 0.96, H134 0.98", "H136": "O127 0.98"}, "bader_charges_e": {"Ga85": 1.83, "Ga94": 1.73, "O127": -1.26, "F133": -0.81, "H134": 0.64, "O135": -1.21, "H136": 0.65}, "gap_eV": {"r²SCAN+rVV10": 3.03, "HSE06-D3(BJ)": 3.75}, "dipole_e_Å": -0.76, "other_bonds_since_the_reactants": "Ga86–O106 and Ga89–O106 formed"}, {"state": "the surface after the step", "is": "a minimum", "lengths_Å": {"Ga85–F133": 3.39}, "stiff_vibrations_per_cm": [1363, 2737, 3512, 3777], "bonded_neighbours_Å": {"Ga85": "O106 1.83, N84 1.95, N73 1.95, N76 1.95", "Ga94": "F133 1.79, N84 1.94, N82 1.94, N81 1.94", "F133": "Ga94 1.79"}, "bader_charges_e": {"Ga85": 1.75, "Ga94": 1.78, "F133": -0.77}, "gap_eV": {"r²SCAN+rVV10": 3.03, "HSE06-D3(BJ)": 3.76}, "band_edges_from_the_vacuum_eV": {"r²SCAN+rVV10": {"highest_filled": -6.76, "lowest_empty": -3.73}, "HSE06-D3(BJ)": {"highest_filled": -7.38, "lowest_empty": -3.61}}, "dipole_e_Å": -1.36, "other_bonds_since_the_reactants": "Ga94–F133 formed"}, {"state": "the first leaving gas", "is": "a molecule of H₂O", "lengths_Å": {"O127–H136": 0.96}, "stiff_vibrations_per_cm": [1642, 3813, 3913], "bonded_neighbours_Å": {"O127": "H128 0.96, H136 0.96", "H136": "O127 0.96"}, "bader_charges_e": {"O127": -1.14, "H136": 0.57}, "homo_lumo_gap_eV": {"r²SCAN+rVV10": 7.22, "HSE06-D3(BJ)": 7.97}}, {"state": "the second leaving gas", "is": "a molecule of H₂O", "lengths_Å": {"O135–H134": 0.96}, "stiff_vibrations_per_cm": [1642, 3813, 3913], "bonded_neighbours_Å": {"H134": "O135 0.96", "O135": "H137 0.96, H134 0.96"}, "bader_charges_e": {"H134": 0.57, "O135": -1.14}, "homo_lumo_gap_eV": {"r²SCAN+rVV10": 7.22, "HSE06-D3(BJ)": 7.97}}]}, "structures": {"about": "Positions in Å of the reacting groups and the atoms that hold them, with the vacuum along +z. The minima and saddles are r²SCAN+rVV10's. The slab is periodic in its plane, so two bonded atoms may be printed a cell apart.", "the path's start": "N73 -1.85 6.36 14.74; N76 0.92 4.75 14.75; N81 -4.61 1.56 14.75; N82 -4.58 4.74 14.74; N84 -1.84 3.20 14.74; Ga85 -0.92 4.79 15.42; Ga94 -3.67 3.14 15.38; O106 -0.83 5.22 17.19; O127 -3.65 2.94 17.20; H128 -3.71 2.00 17.43; F133 -1.14 3.47 19.36; H134 -2.04 3.86 19.44; O135 -3.38 4.40 19.24; H136 -3.62 3.81 18.44; H137 -4.04 4.26 19.92", "saddle 1": "N73 -1.85 6.36 14.74; N76 0.93 4.75 14.74; N81 -4.61 1.57 14.73; N82 -4.58 4.74 14.73; N84 -1.83 3.20 14.78; Ga85 -0.91 4.80 15.44; Ga94 -3.68 3.15 15.31; O106 -0.72 5.20 17.19; O127 -3.83 2.82 17.20; H128 -3.73 1.82 17.40; F133 -1.50 3.29 18.76; H134 -2.50 4.26 19.27; O135 -3.32 4.84 19.21; H136 -3.43 3.35 17.92; H137 -3.78 4.81 20.05", "saddle 2": "N73 -1.87 6.37 14.75; N76 0.95 4.74 14.72; N81 -4.61 1.57 14.72; N82 -4.59 4.74 14.71; N84 -1.82 3.23 14.80; Ga85 -0.89 4.83 15.47; Ga94 -3.69 3.16 15.30; O106 -0.09 5.87 16.82; O127 -3.84 2.87 17.19; H128 -3.77 1.89 17.37; F133 -1.80 4.08 17.67; H134 -1.96 5.29 18.70; O135 -1.90 6.21 19.06; H136 -3.03 3.37 17.57; H137 -1.97 6.14 20.02", "the path's end": "N73 -1.87 6.37 14.76; N76 0.93 4.73 14.76; N81 -4.61 1.59 14.71; N82 -4.59 4.75 14.72; N84 -1.81 3.21 14.75; Ga85 -0.90 4.85 15.51; Ga94 -3.66 3.16 15.26; O106 0.00 6.21 16.69; O127 -3.73 2.88 17.18; H128 -3.66 1.88 17.35; F133 -1.56 4.26 17.28; H134 -1.78 5.51 18.52; O135 -1.48 6.26 19.07; H136 -2.94 3.37 17.52; H137 -1.43 5.94 19.97"}, "notes_on_the_results": {"doubts": ["By the adsorbed complex, O111–H123 formed, and O120–H130 and O122–H123 parted too. The equation doesn't show that, and the energies include it.", "Another proposed path, which might be lower, came to nothing in DFT. The path has a hump, at which no saddle was found.", "One of the potential's lowest adsorbed complexes reacted as DFT relaxed it, by this step or another, so there may be a way with no barrier."]}, "run_times": ["search for the step's paths with the learned potential PET-MAD and D3(BJ) (137 atoms): 10,335 s on 16 vCPUs (AMD EPYC).", "starts for a second search with the learned potential PET-MAD and D3(BJ) (137 atoms): 557 s on 8 vCPUs (AMD EPYC).", "searches for saddles and their ends with a learned potential, and not DFT (137 atoms): 132 s on one shared H100.", "single points on a second search's paths with the learned potential PET-MAD and D3(BJ) (137 atoms): 271 s on 4 vCPUs (AMD EPYC).", "r²SCAN+rVV10 relaxation, with the learned potential PET-MAD choosing the steps, 13 runs (131 to 137 atoms): 80 to 394 s each on 16 vCPUs (AMD EPYC, Intel Xeon).", "r²SCAN+rVV10 single point, with a search for lower electronic states, 18 runs (131 to 137 atoms): 122 to 375 s each on 16 vCPUs (AMD EPYC, Intel Xeon).", "r²SCAN+rVV10 relaxation of a molecule in the DFT code, with the learned potential PET-MAD choosing the steps, 4 runs (2 to 3 atoms): 11 to 31 s each on 8 vCPUs (AMD EPYC).", "r²SCAN+rVV10 single point of a molecule in the DFT code, with a search for lower electronic states, 4 runs (2 to 3 atoms): 12 to 24 s each on 8 vCPUs (AMD EPYC).", "r²SCAN+rVV10 search for saddles and their ends in the DFT code, with the learned potential PET-MAD choosing the steps (137 atoms): 5,539 s on 16 vCPUs (AMD EPYC).", "search for the lowest product with the learned potential PET-MAD and D3(BJ), 2 runs (134 to 137 atoms): 357 to 670 s each on 16 vCPUs (AMD EPYC, Intel Xeon).", "first guesses at the step's saddles with the learned potential PET-MAD and D3(BJ) (134 atoms): 494 s on 16 vCPUs (AMD EPYC).", "relaxations with a learned potential, and not DFT (131 atoms): 32 s on one shared H100.", "checks of the proposed structures with the learned potential PET-MAD and D3(BJ) (134 atoms): 56 s on 8 vCPUs (Intel Xeon).", "relaxations with the learned potential PET-MAD and D3(BJ) (131 atoms): 47 s on 8 vCPUs (AMD EPYC).", "rev-vdW-DF2 single point, with a search for lower electronic states, 3 runs (131 to 137 atoms): 114 to 139 s each on 16 vCPUs (AMD EPYC, Intel Xeon).", "RPBE single point, with a search for lower electronic states, 3 runs (131 to 137 atoms): 96 to 109 s each on 16 vCPUs (AMD EPYC).", "HSE06-D3(BJ) single point, with a search for lower electronic states, 3 runs (131 to 137 atoms): 28 to 35 s each on one H200.", "ωB97M-V single point, with a search for lower electronic states, 3 runs (131 to 137 atoms): 58 to 61 s each on one H200.", "rev-vdW-DF2 single point of a molecule in the DFT code, with a search for lower electronic states, 4 runs (2 to 3 atoms): 9 to 26 s each on 8 vCPUs (AMD EPYC).", "RPBE single point of a molecule in the DFT code, with a search for lower electronic states, 4 runs (2 to 3 atoms): 6 to 12 s each on 8 vCPUs (AMD EPYC).", "HSE06-D3(BJ) single point of a molecule in the DFT code, with a search for lower electronic states, 4 runs (2 to 3 atoms): 12 to 18 s each on 8 vCPUs (AMD EPYC).", "ωB97M-V single point of a molecule in the DFT code, with a search for lower electronic states, 4 runs (2 to 3 atoms): 30 to 71 s each on 8 vCPUs (AMD EPYC).", "rev-vdW-DF2 single points on 5 structures in the DFT code, with a search for lower electronic states (137 atoms): 537 s on 16 vCPUs (AMD EPYC).", "RPBE single points on 5 structures in the DFT code, with a search for lower electronic states (137 atoms): 613 s on 16 vCPUs (AMD EPYC).", "HSE06-D3(BJ) single points on 5 structures in the DFT code, with a search for lower electronic states (137 atoms): 125 s on one H200.", "ωB97M-V single points on 5 structures in the DFT code, with a search for lower electronic states (137 atoms): 340 s on one H200.", "r²SCAN+rVV10 force constants by finite differences in the DFT code, 7 runs (131 to 137 atoms): 1,401 to 6,835 s each on 16 vCPUs (AMD EPYC, AMD EPYC 9755, Intel Xeon 6975P-C, Intel Xeon Platinum 8259CL).", "r²SCAN+rVV10 force constants by finite differences in the DFT code, 4 runs (2 to 3 atoms): 25 to 60 s each on 8 vCPUs (AMD EPYC)."]}